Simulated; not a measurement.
{"formula": "Na3Sb", "space_group": "P6_3/mmc", "property": "relaxed structure and ground state", "method": {"name": "r²SCAN+D3", "program": "dft", "in_general": "The crystal is relaxed with density functional theory in a plane-wave PAW code, using r²SCAN+D3, with spin. That is r²SCAN, a meta-GGA functional, with the D3(BJ) correction for dispersion forces. DFT starts from a learned potential's guess (PET-MAD or PET-OMat) where that lies near the starting structure, and from the starting structure too where the guess goes far. A few collinear magnetic orders are tried wherever a moment survives, and the relaxation keeps the starting symmetry unless such an order lowers it. All this is at 0 K, for perfectly ordered crystals, without zero-point energy, spin–orbit coupling or a Hubbard U. D3 adds an attraction between pairs of atoms, whose strength goes by their elements and their numbers of neighbours. It is used with Becke–Johnson damping and without its three-body term. D4 has one, but its pair terms differ too, since they depend on charges and have other fitted numbers. In the binding between layers, chains or molecules, that difference outweighed the triples in about half of 38 crystals that we compared. For some elements the pairs' strength can change abruptly with the number of neighbours, which put steps of up to 75 meV per atom in the energies of their measured crystals as we scaled the cells. Such steps turned up with Cr, Mn, Fe, Co, Ni, Ge, Mo, Tc, Ru, Pd, In, Sn, W, Re, Tl and Pb, though seldom with some of them."}, "structure": {"cell": {"a": 5.274, "c": 9.37}, "sites": [["Na", "2b", 0, 0, 0.25], ["Na", "4f", "1/3", "2/3", 0.5835], ["Sb", "2c", "1/3", "2/3", 0.25]], "relaxed_in": "r²SCAN+D3", "starting_structure": "a measured one from the Crystallography Open Database", "before_relaxation": {"space_group": "P6_3/mmc", "cell": {"a": 5.355, "c": 9.496}, "sites": [["Na", "2b", 0, 0, 0.25], ["Na", "4f", "1/3", "2/3", 0.583], ["Sb", "2c", "1/3", "2/3", 0.25]]}}, "values": {"volume_Å3_per_atom": 28.21, "density_g_per_cm3": 2.81, "formation_energy_eV_per_atom": -0.587, "band_gap_eV": 1.07, "least_direct_gap_eV": 1.07, "magnetic_order": "none"}, "measured": ["Measured at an unlisted temperature: a = 5.355 Å and c = 9.496 Å (Zeitschrift für Physikalische Chemie, Abteilung B: Chemie der Elementarprozesse, Aufbau der Materie 37, 323, 1937; COD 1010292). Cells that old were often given in kX units, and so may be 0.2% too short. The relaxed volume is 4.3% smaller. In the measured cell, the relaxed fractional coordinates put every atom within 0.01 Å of its measured place."], "notes_on_the_results": {"notes": ["Relaxed Na₃Sb: space group P6_3/mmc, 8 atoms in the primitive cell, 28.21 Å³ per atom, 2.81 g/cm³", "Neighbours: Na1 has 3 Sb at 3.04 Å and 6 Na at 3.42 Å. Na2 has 7 Na (1 at 3.12 and 6 at 3.42 Å) and 4 Sb (1 at 3.12 and 3 at 3.42 Å). Sb has 11 Na (3 at 3.04, 2 at 3.12 and 6 at 3.42 Å).", "Formation energy: −0.587 eV per atom, from bcc Na (space group Im-3m) and rhombohedral Sb (space group R-3m).", "Magnetism: no moments survive from a start with parallel spins.", "Band gap (r²SCAN+D3): 1.07 eV, direct, at Γ."]}, "run_times": {"this_calculation": ["r²SCAN+D3 single point, 2 runs (8 atoms): 6 s (196 k-points) and 8 s (75 k-points, spin-polarised) on 4 vCPUs (Intel Xeon).", "r²SCAN+D3 relaxation (8 atoms, 108 k-points, 5 steps): 9 s on 4 vCPUs (Intel Xeon).", "r²SCAN+D3 single point with band energies, 2 runs (8 atoms, 75 k-points): 4 s (bands at 3 k-points) and 7 s (bands at 48 k-points) on 4 vCPUs (Intel Xeon).", "s-dftd3, D3 dispersion energies at several volumes (8 atoms): 2 s on 4 vCPUs (AMD EPYC).", "Together these used 2.4 vCPU-minutes."]}}